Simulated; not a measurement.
{"formula": "CsZnPuTe3", "space_group": "Cmcm", "property": "effective masses", "method": {"name": "r²SCAN+rVV10 without spin–orbit coupling or phonons, as the bare bands' conductivity masses, averaged over each edge's carriers at 300 K", "program": "The DFT code and BoltzTraP2 26.3.1", "known_error": "We have no test on magnets or on bands as narrow as its electrons', whose masses depend strongly on the functional, and whose real carriers often hop as small polarons."}, "notes": ["A carrier's mass is the harmonic mean over directions.", "The distance to the next band is the least at one k-point, among the states within 0.1 eV of the edge.", "A density-of-states mass is that of one band with both spins which would hold as many carriers.", "The moments are held in their order, which a real crystal may have lost at 300 K. Another order, even of nearly the same energy, can halve or double a heavy mass.", "Values are capped at 50 mₑ. A heavier mass is only rough, and the interpolation's noise can make it far too light.", "In reality an actinide's 5f bands are much changed by spin–orbit coupling and by correlation, which are left out, so the figures for any edge that is made of them are only a rough guide.", "Coordinates of k are in the reciprocal axes of the conventional cell.", "The remaining notes are on the crystal's structure and ground state.", "A partly filled 5f shell has several states in r²SCAN, and a calculation can end in one that is up to 0.1 eV per atom above the lowest, with another gap and another ranking of the magnetic orders.", "r²SCAN+rVV10 can choose the wrong magnetic order, or give one to a crystal that really has none."], "caution": "Some of these results are doubtful; see the notes after them.", "structure": {"cell": {"a": 4.449, "b": 16.677, "c": 11.865}, "sites": [["Cs", "4c", 0, 0.2572, 0.25], ["Zn", "4c", 0, 0.5412, 0.25], ["Pu", "4a", 0, 0, 0], ["Te", "4c", 0, 0.9422, 0.25], ["Te", "8f", 0, 0.3749, 0.5618]], "relaxed_in": "r²SCAN+rVV10", "starting_structure": "a calculated one from the Alexandria database"}, "values": {"electron_mass_mₑ": 4.5, "electron_masses_by_direction_mₑ": {"along c": 1.9, "along a": 6.7, "along b": "over 50"}, "electron_density_of_states_mass_mₑ": 4.7, "effective_density_of_conduction_states_at_300_K_per_cm3": 2.6e+20, "conduction_bottom_at": "zone-boundary point k = (0.5, 0.5, 0)", "distance_to_the_next_conduction_band_of_its_spin_eV": 0.02, "distance_to_the_conduction_bottom_of_the_other_spin_eV": 1.1, "hole_mass_mₑ": 0.51, "hole_masses_by_direction_mₑ": {"along c": 0.22, "along a": 1.2, "along b": 2.6}, "hole_density_of_states_mass_mₑ": 0.48, "effective_density_of_valence_states_at_300_K_per_cm3": 8.4e+18, "valence_top_at": "Γ", "distance_to_the_next_valence_band_of_its_spin_eV": 0.15, "distance_to_the_valence_top_of_the_other_spin_eV": 0.66}, "ground_state": {"method": "r²SCAN+rVV10", "program": "dft", "energy_above_hull_meV_per_atom": 0, "magnetic_order": "ferromagnetic", "kind_of_order_is_decided_in_this_method": false}, "notes_on_the_results": {"notes": ["Electrons, whose edge lies at the zone-boundary point k = (0.5, 0.5, 0): 1.92 mₑ along c, 6.67 along a and 400 along b, with a harmonic mean of 4.46. Their density-of-states mass, that of one band with both spins which would hold as many carriers as all their valleys do, is 4.73 mₑ. At the edge's own wavevector, the next band of its spin lies 0.11 eV higher. Among the states within 0.1 eV of the edge, that vertical distance falls to about 0.02 eV. The other spin's edge lies about 1.10 eV higher.", "The gap of these bands, 0.47 eV, is well under HSE06's, 1.68, so a light band's mass is probably too light.", "The remaining notes are on the crystal's structure and ground state.", "The ground state's moments on plutonium are the spins alone, without the orbital moments that spin–orbit coupling brings. The real moments on plutonium, and their order, may be quite different, or they may vanish.", "The magnetic order is undecided, since the lowest states are too close to rank with confidence.", "The gap depends on the order: in r²SCAN+rVV10 and on the same k-points, another state, with opposed spins and no net moment, has a gap that is 0.06 eV wider.", "In r²SCAN+rVV10, a gap as narrow as this crystal's is often half the real one, or less."]}, "run_times": {"this_property": ["r²SCAN+rVV10 single point with band energies, 7 runs (12 atoms, 120 k-points, spin-polarised): from 95 s (bands at 28 k-points) to 6.1 min (bands at 253 k-points) on 16 vCPUs (Intel Xeon), summing to 26 min.", "BoltzTraP2, band interpolation and Boltzmann transport (12 atoms, 11 bands, 674 irreducible k-points): 15 s on 4 vCPUs (Intel Xeon).", "Together these used 6.8 vCPU-hours."]}}